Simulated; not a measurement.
{"formula": "MgTiIn2", "space_group": "P4/mmm", "property": "relaxed structure and formation energy", "method": {"name": "r²SCAN", "program": "dft", "known_error": "On alloys and other crystals with few anions or none in our tests, it missed measured formation enthalpies by 0.05 eV per atom and volumes by 1.5% on average. Its competing phases and elements may have used any of our builds. Put on one zero, their energies agreed within 0.13 meV per atom in nine of ten, but about one magnetic run in fifty ended in another state."}, "notes": ["A learned potential took the relaxation's first steps, and DFT finished it. No distortion of lower symmetry was looked for, except any that an order of spins or orbitals brings, so the crystal may be unstable against one.", "The hull is built from a list of measured and predicted phases of these elements, in the same method. Most of those were relaxed by a learned potential and then loosely by DFT, which in a few left the potential's cell as it was.", "In our tests the cohesive energies of 22 transition metals missed by 0.4 eV per atom on average, and a compound carries its elements' errors in proportion.", "The states at the Fermi level are averaged over about 0.1 eV.", "The formation energy is relative to hcp Mg, ω-Ti (lower in r²SCAN than its usual form) and tetragonal In.", "r²SCAN can give a metal moments that are too large, or that the real one lacks, and can choose the wrong order."], "caution": "Some of these results are doubtful; see the notes after them.", "values": {"formation_energy_eV_per_atom": -0.147, "energy_above_hull_meV_per_atom": 67, "cohesive_energy_eV_per_atom": 2.95, "band_gap_eV": 0.0, "states_at_fermi_level_per_eV_per_atom": 0.52, "unenhanced_sommerfeld_coefficient_mJ_per_K2_per_mol_of_atoms": 1.22, "density_g_per_cm3": 6.04, "volume_Å3_per_atom": 20.74, "magnetic_order": "antiferromagnetic", "kind_of_order_is_decided_in_this_method": true, "net_moment_μB_per_formula_unit": 0.0, "dimensions_of_bonding": 3, "is_polar": false, "nearest_neighbours_Å": {"Ti–In": 3.03, "Mg–Mg": 3.06}, "neighbours": {"Mg": "4 Mg at 3.06 Å and 8 In at 3.16 Å [cuboctahedron]", "Ti": "8 In at 3.03 Å and 4 Ti at 3.06 Å [cuboctahedron]", "In": "4 Ti at 3.03 Å, 4 In at 3.06 Å and 4 Mg at 3.16 Å [cuboctahedron]"}, "lowest_mixture_of_other_formulas": [{"formula": "Mg2In", "space_group": "P-62m", "share_of_atoms": 0.375, "formation_energy_eV_per_atom": -0.13, "structure_is_from": "the Materials Project"}, {"formula": "TiIn", "space_group": "P4/mmm", "share_of_atoms": 0.333, "formation_energy_eV_per_atom": -0.263, "structure_is_from": "the Materials Project"}, {"formula": "Ti2In5", "space_group": "P4/mbm", "share_of_atoms": 0.292, "formation_energy_eV_per_atom": -0.251, "structure_is_from": "the Materials Project"}], "energy_above_that_mixture_meV_per_atom": 62}, "structure": {"cell": {"a": 3.058, "c": 8.869}, "sites": [["Mg", "1a", 0, 0, 0], ["Ti", "1b", 0, 0, 0.5], ["In", "2h", 0.5, 0.5, 0.2604]], "relaxed_in": "r²SCAN", "before_relaxation": {"source": "a calculated one from the Alexandria database", "space_group": "P4/mmm", "cell": {"a": 3.091, "c": 8.757}, "sites": [["Mg", "1a", 0, 0, 0], ["Ti", "1b", 0, 0, 0.5], ["In", "2h", 0.5, 0.5, 0.2631]]}}, "notes_on_the_results": {"notes": ["In a separate calculation of its elastic constants at 0 K, a strain lowered the structure's energy, so it came out mechanically unstable. These values are for it undistorted.", "The crystal lies 67 meV per atom above another structure of this formula, one from Alexandria in space group P4/mmm too but with its atoms arranged differently. That structure has a formation energy of −0.214 eV per atom and 20.1 Å³ per atom, and is listed with 4 atoms in its primitive cell. On its own mesh of k-points, that structure's gap is zero in r²SCAN."]}, "run_times": {"relaxation_and_ground_state": ["The learned potential PET-MAD, first guess at the structure, which DFT may not use (4 atoms): 11 s on 4 vCPUs (AMD EPYC).", "r²SCAN single point, 14 runs: from 6 s (4 atoms, 384 k-points, light settings) to 23 s (8 atoms, 200 k-points, spin-polarised, light settings) on 4 vCPUs (Intel Xeon), summing to 3.4 min.", "r²SCAN single point, 2 runs (spin-polarised): 13 s (8 atoms, 528 k-points) and 20 s (16 atoms, 98 k-points, light settings) on 16 vCPUs (Intel Xeon).", "r²SCAN relaxation, 4 runs (4 atoms, 432 k-points, spin-polarised): from 21 s (4 steps) to 25 s (5 steps) on 4 vCPUs (Intel Xeon), summing to 93 s.", "r²SCAN relaxation, 4 runs (spin-polarised): from 10 s (8 atoms, 280 k-points, 5 steps) to 39 s (4 atoms, 2,560 k-points, 5 steps) on 16 vCPUs (Intel Xeon), summing to 86 s.", "r²SCAN single point with band energies (8 atoms, 528 k-points, bands at 238 k-points, spin-polarised): 24 s on 16 vCPUs (Intel Xeon).", "Together these used 59 vCPU-minutes."]}}